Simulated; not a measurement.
{"formula": "Na2FeOsO6", "space_group": "C2/m", "property": "band gap", "method": {"name": "HSE06, without phonons or spin–orbit coupling", "program": "dft", "known_error": "In our tests HSE06 and r²SCAN disagreed on which magnets are half-metals, as on Co₂MnSi and Co₂FeSi, and we have no test of one spin's gap against measurement."}, "notes": ["HSE06 exaggerates a metal's splitting of the spins, and can make a half-metal of one that really has no such gap, or no moments.", "The calculation keeps the crystal's symmetry, so it could miss a gap that needs orbitals or charges to order, or atoms to pair.", "Spin–orbit coupling, which is left out, can open a gap in a partly filled 4d or 5d shell.", "An atomic sphere holds only a third to three quarters of a 4d or 5d ion's spin.", "The remaining notes are on the crystal's structure and ground state.", "The magnetic orders were compared without spin–orbit coupling, which is strong on Os, and can change which is lowest.", "r²SCAN+U can choose the wrong magnetic order, or give one to a crystal that really has none."], "caution": "Some of these results are doubtful; see the notes after them.", "values": {"band_gap_eV": 0.0, "gap_of_one_spin_eV": 2.3, "sizes_of_the_largest_moments_within_atomic_spheres_μB": {"Fe": 3.98, "Os": 0.41}}, "structure": {"cell": {"a": 9.24, "b": 5.409, "c": 5.377, "beta": 125.36}, "sites": [["Na", "4i", 0.2493, 0, 0.7383], ["Fe", "2a", 0, 0, 0], ["Os", "2d", 0, 0.5, 0.5], ["O", "4i", 0.259, 0, 0.1787], ["O", "8j", 0.042, 0.257, 0.3016]], "relaxed_in": "r²SCAN+U (U = 2.5 eV on Fe)", "starting_structure": "a calculated one from the Alexandria database"}, "ground_state": {"method": "r²SCAN+U", "program": "dft", "energy_above_hull_meV_per_atom": 13, "band_gap_eV": 0.0, "band_gap_with_spin_orbit_eV": 0.0, "magnetic_order": "ferrimagnetic"}, "notes_on_the_results": {"notes": ["Those differ slightly, which adds to the error of any difference between the runs, and can by itself fail a check.", "It is a half-metal in HSE06: the majority spin has a gap of 2.30 eV, with the Fermi level about 1.4 eV above the gap's lower edge.", "In r²SCAN+U it is a half-metal too.", "The remaining notes are on the crystal's structure and ground state.", "The crystal comes out as a metal with its U, which suits insulators: a U favours moments, and an order of charges or orbitals that would open a gap can be missed."]}, "run_times": {"this_property": ["HSE06 single point with band energies, 2 runs (10 atoms, 5×5×5 k-mesh, bands at 11 k-points, spin-polarised): 32 to 41 s each on 16 vCPUs (AMD EPYC).", "PBEsol+U single point, 3 runs (10 atoms, 3×3×3 k-mesh, spin-polarised): 4 to 7 s each on 4 vCPUs, summing to 15 s.", "PBEsol+U search for the lowest filling of the orbitals (10 atoms, 3×3×3 k-mesh, spin-polarised, light settings): 35 s on 4 vCPUs (Intel Xeon).", "PBEsol+U single point (10 atoms, 3×3×3 k-mesh, spin-polarised): 12 s on 4 vCPUs (Intel Xeon).", "Together these used 24 vCPU-minutes."]}}